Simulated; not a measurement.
{"formula": "CaLaGa2", "space_group": "P4/mmm", "property": "Bader charges", "method": {"name": "r²SCAN, with Bader's analysis of the density", "program": "our DFT code", "known_error": "In our tests on over 100 crystals, our DFT code's and VASP's mean charges of an element differed by 0.01 e in the median, and by about 0.3 e at most, in perchlorates, where our DFT code's match a calculation with all the electrons."}, "notes": ["A Bader charge is not an oxidation state: in a salt it's usually smaller, and in an alloy it also counts how the atoms share the space.", "Our own script averages the atoms' charges, and gives any maximum of the density on a bond between two like atoms of a non-metal or metalloid to those atoms.", "Electrons between the atoms, as in an electride, count as an atom's unless the density has a maximum there."], "caution": "The crystal's structure or ground state is in some doubt; see the notes after the results.", "structure": {"cell": {"a": 3.689, "c": 7.512}, "sites": [["Ca", "1a", 0, 0, 0], ["La", "1b", 0, 0, 0.5], ["Ga", "2h", 0.5, 0.5, 0.2358]], "relaxed_in": "r²SCAN", "starting_structure": "a calculated one from the Alexandria database"}, "values": {"mean_charges_e": {"Ca": 1.31, "La": 1.18, "Ga": -1.25}, "mean_basin_volumes_Å3": {"Ca": 14.7, "La": 25.0, "Ga": 31.3}}, "ground_state": {"method": "r²SCAN", "program": "our DFT code", "energy_above_hull_meV_per_atom": 95, "magnetic_order": "none"}, "notes_on_the_results": {"notes": ["The remaining notes are on the crystal's structure and ground state.", "Another structure of this formula, one from OQMD in space group Amm2, lies 73 meV per atom below the crystal."]}, "run_times": {"this_property": ["Our DFT code, r²SCAN single point with Bader charges (4 atoms, 1,944 k-points): 48 s on 4 vCPUs (Intel Xeon)."]}}